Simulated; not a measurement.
{"fragment": "CHCHO", "formula": "C2H2O", "face": "Co(0001)", "about": "Part of a network of reactions for the thermal atomic layer deposition of Co on itself. The slab was cut from the crystal at rev-vdW-DF2's lattice (a = 2.478, c = 4.003 Å), and is 6.0 Å thick, with its lowest 50% of atoms held. It's a magnet in rev-vdW-DF2, with up to 1.7 μB on an atom, and the learned potentials that proposed its structures take no spin. In rev-vdW-DF2's tests of this slab with Cl, CO and an adatom, a finer k-mesh than the energies' moved an energy of adsorption by up to 0.02 eV (1.2%), a wider cell (where the site was the same) by 0.01 eV (0.7%), and more held layers by 0.02 eV (0.9%), where the percentages are of those energies' mean size. r²SCAN+rVV10 makes the clean slab a stronger magnet than rev-vdW-DF2 does (1.80 μB an atom against 1.67), and can stand apart on it: counted from CH₄ and H₂, it puts a C atom 0.67 eV higher, against at most 0.13 on the pure metals without spin.", "method": "Plane-wave PAW DFT. rev-vdW-DF2 made the structures and vibrations, from starts that learned potentials proposed, and r²SCAN+rVV10, optB88-vdW and RPBE are single points on those structures. optB88-vdW is close kin to rev-vdW-DF2, so their agreement shows little, and RPBE has no dispersion, so it binds large fragments too weakly. A star marks what is adsorbed. Each fragment is alone in its cell on a clean face, where a film that grows is crowded and rough. Energies are electronic, with no zero-point energy unless they say so. The slab is Co64, with its lowest 32 atoms held, in a cell of 0.85 nm² by 22.5 Å, with a dipole correction. Its k-mesh is 2×2 shifted for structures and 3×3 shifted for energies, which are extrapolated from a Gaussian smearing of 0.2 eV. Each energy had a search for lower electronic states. rev-vdW-DF2's also tested for a magnet, and the other methods have spin only where it found one. Free molecules and solids were relaxed in rev-vdW-DF2 too, in cells and meshes of their own, and each method has one cutoff for them and the slab. Atoms count as bonded within 1.22 times the sum of their covalent radii plus 0.1 Å, and hollows of different stacking aren't told apart. Wavenumbers are with the slab held still, so by the reduced mass the stretch of a bond to one of its atoms is too low, by up to about half where that atom is much the lighter.", "search": "The learned potential PET-MAD relaxed 112 starts, which were made by docking it at random sites. It then tried 64 changes to the lowest. Another learned potential relaxed 144 more starts. DFT relaxed 5 of the proposed structures.", "known_errors": ["Against 9 binding energies of H, O and small molecules on Ru, Rh and Ir, derived from measurements, the mean absolute error was 0.33 eV (29% of the mean size) in rev-vdW-DF2, 0.49 (43%) in r²SCAN+rVV10, 0.33 (29%) in optB88-vdW and 0.29 (25%) in RPBE. In rev-vdW-DF2, all of them were too strong. RPBE's error is mostly that of NH₃ and two alkanes, which it binds too weakly or not at all. In rev-vdW-DF2, 7 differences between them of over 0.2 eV (0.61 on average) were 25% off, and 100% had the right sign. So rev-vdW-DF2 missed our pass mark (0.2 eV and 25%, with differences under 50% off and 85% right in sign). Trends between faces are barely tested. No measured case had a halogen, a precursor or a large ligand, or was on Mo or a compound.", "A random 75 early fragments were searched again, about three times as hard and from another seed. In rev-vdW-DF2 that found a state over 0.1 eV lower (3% of a mean formation energy) in 6 of them, by at most 0.8 eV. The larger ones among them had had about 50 to 65 starts on PET-MAD, where later ones have 112."], "first_starts_that_became_something_else_on_PET-MAD": {"CHCO* + H*": 12}, "formation_energy_eV": {"reaction": "2 CH4(g) + H2O(g) → CHCHO* + 4 H2(g)", "rev-vdW-DF2": 2.27, "r²SCAN+rVV10": 2.35, "optB88-vdW": 2.26, "RPBE": 3.5, "range": "1.24 eV, 48% of their mean size (0.09 eV without RPBE)", "signs": "agree"}, "in_rev-vdW-DF2": {"bonded": "C to 3 Co; C to 1 Co; O to 2 Co", "bonds_to_the_slab_Å": {"C1–Co(s)": [1.94, 2.05, 2.24], "C3–Co(s)": [2.08], "O5–Co(s)": [1.98, 2.09]}, "own_bonds_Å": {"C1–H2": 1.11, "C1–C3": 1.42, "C3–H4": 1.1, "C3–O5": 1.36}, "bader_charge_e": -0.91, "bader_charges_e": {"C1": -0.42, "H2": 0.04, "C3": 0.47, "H4": 0.07, "O5": -1.06}, "work_function_eV": {"clean": 5.21, "with_it": 4.83}, "d_band_centre_of_the_bonded_atoms_when_clean_eV": -1.39, "moment_of_the_cell_μB": {"clean": 106.89, "with_it": 106.16}, "largest_move_of_a_slab_atom_Å": 0.13, "wavenumbers_cm-1": "120 184 236 323 362 439 619 710 840 945 1140 1185 1316 2830 3009", "poses_and_their_eV_above_it_on_the_structures_mesh": [["C to 3 Co; C to 1 Co; O to 2 Co", 0.0], ["C to 3 Co; C to 1 Co; O to 2 Co", 0.02]], "structure_Å": "C1 0.00 0.00 1.49; H2 -0.08 0.92 2.11; C3 1.01 -0.87 1.98; H4 1.68 -0.59 2.80; O5 1.11 -2.17 1.59; Co(s) -1.23 -0.46 0.07; Co(s) 1.35 -0.35 -0.01; Co(s) 0.04 1.70 0.04; Co(s) -0.01 -2.65 0.04; Co(s) 2.52 -2.61 0.11"}, "run_times": ["a search for a fragment's poses with the learned potential PET-MAD (69 atoms): 584 s on 16 vCPUs (AMD EPYC).", "relaxations with a learned potential, and not DFT (69 atoms): 20 s on one shared H100.", "rev-vdW-DF2 relaxation of a slab, 6 runs (64 to 69 atoms): 82 to 433 s each on 16 vCPUs (AMD EPYC, Intel Xeon).", "rev-vdW-DF2 single point on a slab, with a search for lower electronic states, 3 runs (64 to 69 atoms): 138 to 443 s each on 16 vCPUs (Intel Xeon).", "r²SCAN+rVV10 single point on a slab, with a search for lower electronic states, 2 runs (64 to 69 atoms): 241 to 312 s each on 16 vCPUs (AMD EPYC).", "optB88-vdW single point on a slab, with a search for lower electronic states, 2 runs (64 to 69 atoms): 185 to 277 s each on 16 vCPUs (AMD EPYC, Intel Xeon).", "RPBE single point on a slab, with a search for lower electronic states, 2 runs (64 to 69 atoms): 124 to 249 s each on 16 vCPUs (AMD EPYC, Intel Xeon).", "rev-vdW-DF2 force constants of an adsorbate by finite differences in the DFT code (69 atoms): 542 s on 16 vCPUs (AMD EPYC)."]}